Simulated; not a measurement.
{"formula": "Nb2Si", "space_group": "Pnma", "property": "relaxed structure and formation energy", "method": {"name": "r²SCAN", "program": "dft", "known_error": "On alloys and other crystals with few anions or none in our tests, it missed measured formation enthalpies by 0.05 eV per atom and volumes by 1.5% on average. Its competing phases and elements may have used one too. Put on one zero, their energies agreed within 0.13 meV per atom in nine of ten, but about one magnetic run in fifty ended in another state."}, "notes": ["A learned potential took the relaxation's first steps, and DFT finished it. No distortion of lower symmetry was looked for, except any that an order of spins or orbitals brings, so the crystal may be unstable against one.", "The hull is built from a list of measured and predicted phases of these elements, in the same method. Most of those were relaxed by a learned potential and then loosely by DFT, which in a few left the potential's cell as it was.", "In our tests the cohesive energies of 22 transition metals missed by 0.4 eV per atom on average, and a compound carries its elements' errors in proportion.", "The states at the Fermi level are averaged over about 0.1 eV.", "A label such as Nb1 counts that element's sites, in the structure's order.", "The formation energy is relative to bcc Nb and diamond Si."], "values": {"formation_energy_eV_per_atom": -0.646, "energy_above_hull_meV_per_atom": 10, "cohesive_energy_eV_per_atom": 6.49, "band_gap_eV": 0.0, "states_at_fermi_level_per_eV_per_atom": 0.35, "unenhanced_sommerfeld_coefficient_mJ_per_K2_per_mol_of_atoms": 0.83, "density_g_per_cm3": 7.18, "volume_Å3_per_atom": 16.5, "magnetic_order": "none", "dimensions_of_bonding": 3, "is_polar": false, "nearest_neighbours_Å": {"Nb–Si": 2.56}, "neighbours": {"Nb1": "5 Si (2 at 2.65, 2 at 2.75 and 1 at 2.95 Å) and 10 Nb at 2.92 to 3.50 Å", "Nb2": "4 Si (2 at 2.56, 1 at 2.59 and 1 at 2.71 Å) and 10 Nb at 2.77 to 3.50 Å", "Si": "9 Nb at 2.56 to 2.95 Å"}, "shortest_distances_of_other_pairs_Å": {"Si–Si": 3.5}, "lowest_mixture_of_other_formulas": [{"formula": "Nb5Si3", "space_group": "I4/mcm", "share_of_atoms": 0.889, "formation_energy_eV_per_atom": -0.738, "structure_is_from": "the Materials Project"}, {"formula": "Nb", "share_of_atoms": 0.111}], "energy_above_that_mixture_meV_per_atom": 10}, "structure": {"cell": {"a": 6.756, "b": 3.504, "c": 8.362}, "sites": [["Nb", "4c", 0.0428, 0.25, 0.1702], ["Nb", "4c", 0.1383, 0.25, 0.5625], ["Si", "4c", 0.2487, 0.25, 0.8596]], "relaxed_in": "r²SCAN", "before_relaxation": {"source": "a calculated one from the Open Quantum Materials Database", "space_group": "Pnma", "cell": {"a": 6.785, "b": 3.508, "c": 8.393}, "sites": [["Nb", "4c", 0.0422, 0.25, 0.1701], ["Nb", "4c", 0.1384, 0.25, 0.5625], ["Si", "4c", 0.2488, 0.25, 0.859]]}}, "notes_on_the_results": {"notes": ["Another structure of this formula, one built by analogy with a form of Ta₂Si, in space group I4/mcm, lies 16 meV per atom above the crystal.", "No lower state came from starting with parallel spins."]}, "run_times": {"relaxation_and_ground_state": ["The learned potential PET-MAD, first guess at the structure, which DFT may not use (12 atoms): 19 s on 4 vCPUs (AMD EPYC).", "r²SCAN single point, 5 runs (12 atoms): from 6 s (168 k-points, light settings) to 33 s (168 k-points, spin-polarised, light settings) on 4 vCPUs, summing to 76 s.", "r²SCAN relaxation, 2 runs (12 atoms, 5 steps): 11 s (192 k-points) and 16 s (420 k-points) on 16 vCPUs (AMD EPYC).", "r²SCAN single point with band energies (12 atoms, 240 k-points, bands at 226 k-points): 10 s on 16 vCPUs (AMD EPYC).", "Together these used 16 vCPU-minutes."]}}